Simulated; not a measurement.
{"formula": "Pd", "space_group": "Fm-3m", "property": "relaxed structure and ground state", "method": {"name": "PBE", "program": "dft", "in_general": "The crystal is relaxed with density functional theory in a plane-wave PAW code, using PBE, a GGA functional, with spin. DFT starts from a learned potential's guess (PET-MAD or PET-OMat) where that lies near the starting structure, and from the starting structure too where the guess goes far. A few collinear magnetic orders are tried wherever a moment survives, and the relaxation keeps the starting symmetry unless such an order lowers it. All this is at 0 K, for perfectly ordered crystals, without zero-point energy, spin–orbit coupling, a Hubbard U or long-range dispersion forces."}, "values": {"volume_Å3_per_atom": 15.32, "density_g_per_cm3": 11.53, "formation_energy_eV_per_atom": 0.0, "band_gap_eV": 0.0, "magnetic_order": "none"}, "structure": {"cell": {"a": 3.943}, "sites": [["Pd", "4a", 0, 0, 0]], "relaxed_in": "PBE", "starting_structure": "a measured one from the Crystallography Open Database", "before_relaxation": {"space_group": "Fm-3m", "cell": {"a": 3.893}, "sites": [["Pd", "4a", 0, 0, 0]]}}, "measured": ["Measured at an unlisted temperature: a = 3.890 Å (Wyckoff, Crystal Structures, volume 1, 1963; COD 9008478). The relaxed volume is 4.1% larger.", "The calculation began from the structure of COD 9009820 (Ellner, Journal of the Less Common Metals, 1981, doi:10.1016/0022-5088(81)90140-5)."], "notes_on_the_results": {"notes": ["Relaxed Pd: space group Fm-3m, 1 atom in the primitive cell, 15.32 Å³ per atom, 11.53 g/cm³", "Neighbours: Pd has 12 Pd at 2.79 Å [cuboctahedron].", "Formation energy: 0.000 eV per atom, from fcc Pd (space group Fm-3m).", "Magnetism: no moments. No lower state came from starting with parallel or opposed spins.", "Band gap (PBE): none, so it is a metal. The density of states at the Fermi level, averaged over about 0.1 eV, is 2.57 per eV per atom."]}, "run_times": {"this_calculation": ["PBE single point, 6 runs: from 3 s (1 atom, 3,456 k-points, light settings) to 7 s (2 atoms, 1,728 k-points, spin-polarised, light settings) on 4 vCPUs (AMD EPYC), summing to 32 s.", "PBE relaxation, 2 runs (1 atom): 5 s (18×18×18 k-mesh, 5 steps) and 6 s (24×24×24 k-mesh, 4 steps) on 4 vCPUs (AMD EPYC).", "PBE single point with band energies (1 atom, 14×14×14 k-mesh, bands at 376 k-points): 4 s on 4 vCPUs (AMD EPYC).", "Together these used 3.1 vCPU-minutes."]}}